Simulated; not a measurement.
{"formula": "GdFeO3", "space_group": "Pnma", "property": "orbital make-up of the electronic states", "method": {"name": "r²SCAN+U (U = 2.5 eV on Fe), with Löwdin's projections of the states", "program": "our DFT code", "known_error": "In our tests on eleven compounds of Cr to Ni, VASP's U, which acts on other orbitals than our DFT code's, gave the d states 1 to 9 points more of the valence edge, in one made the lowest empty state another band's, and moved the d states' centre up by up to 0.4 eV and the anion's p down by up to 0.6 in the five where those were compared, while another choice of orbitals often changes a share by 10 to 60% of itself."}, "notes": ["Our DFT code projects the states on free atoms' orbitals, made orthogonal by Löwdin's method, and our own script averages over energy, so counts and shares are approximate.", "A shell's centre is the mean energy of the middle 80% of its filled states, over all its element's atoms, and its marks are the means around their 10% and 90% points. Its count includes its share of the bonds, so a formally empty shell has one too.", "What a shell has below the lowest energy that is counted, as in the 2s bands of N, O and F, is left out, so its count can be short.", "r²SCAN puts Gd's filled 4f states about 3 eV too high, and its empty ones too low.", "Energies are from the valence-band top, and states are counted down to −12 eV. A shell may have gaps between its marks, so its centre is a mean and needn't be a level. Weight in a distant band can pull a mark far out, and the centre too.", "The U lowers the filled states of the shell that it acts on and raises the empty ones, so these figures depend on its size.", "The shares of the highest filled and the lowest empty state are means over any states that are degenerate with them. Those within 0.3 eV can differ, since a flatter band nearby can outweigh that state.", "The rest of the states lies in shells that aren't named, such as most elements' outer s, or in no orbital, as between the atoms. Most metals' empty p shells aren't projected on, so their neighbours' counts and shares take in part of that weight.", "The d shell of Gd is wide enough to take in part of the neighbours' states, so its weight in the filled states can be too high.", "These states are calculated without spin–orbit coupling, which would split Gd 4f.", "The remaining notes are on the crystal's structure and ground state.", "In our tests on oxides, the gap in r²SCAN with a U missed measured ones by 0.5 eV on average, and was about as often too wide as too narrow.", "r²SCAN+U can choose the wrong magnetic order, or give one to a crystal that really has none."], "caution": "The crystal's structure or ground state is in some doubt; see the notes after the results.", "values": {"filled_shells": {"Gd 5d": {"electrons_per_atom": 1.2, "centre_eV": -3.05, "lower_mark_eV": -5.3, "upper_mark_eV": -1.3}, "Gd 4f": {"electrons_per_atom": 7.1, "centre_eV": -2.77, "lower_mark_eV": -3.1, "upper_mark_eV": -2.1}, "Fe 3d": {"electrons_per_atom": 5.7, "centre_eV": -5.45, "lower_mark_eV": -6.5, "upper_mark_eV": -1.5}, "O 2p": {"electrons_per_atom": 5.0, "centre_eV": -2.47, "lower_mark_eV": -5.1, "upper_mark_eV": -0.7}}, "shares_within_0.3_eV_of_the_valence_band_top_percent": {"O 2p": 75, "Fe 3d": 18, "Gd 5d": 2, "Gd 4f": 1, "the rest": 4}, "shares_within_0.3_eV_of_the_conduction_band_bottom_percent": {"Fe 3d": 87, "O 2p": 8, "Gd 5d": 2, "Gd 4f": 2, "the rest": 1}, "shares_of_the_highest_filled_state_percent": {"O 2p": 77, "Fe 3d": 17, "Gd 5d": 2, "the rest": 4}, "shares_of_the_lowest_empty_state_percent": {"Fe 3d": 84, "Gd 5d": 7, "O 2p": 6, "Gd 4f": 1, "the rest": 2}}, "structure": {"cell": {"a": 5.619, "b": 7.684, "c": 5.347}, "sites": [["Gd", "4c", 0.0638, 0.25, 0.4831], ["Fe", "4a", 0, 0, 0], ["O", "4c", 0.4653, 0.25, 0.6039], ["O", "8d", 0.1987, 0.554, 0.6967]], "relaxed_in": "r²SCAN+U (U = 2.5 eV on Fe)", "starting_structure": "a measured one from the Crystallography Open Database"}, "ground_state": {"method": "r²SCAN+U", "program": "our DFT code", "energy_above_hull_meV_per_atom": 0, "magnetic_order": "antiferromagnetic", "kind_of_order_is_decided_in_this_method": false}, "notes_on_the_results": {"notes": ["The remaining notes are on the crystal's structure and ground state.", "Learned potentials relaxed some other structures of this formula and put them higher, and DFT didn't calculate them, so one may still be lower.", "The magnetic order is undecided, since the lowest states are too close to rank with confidence."]}, "run_times": {"this_property": ["Our DFT code, r²SCAN+U single point with density of states (20 atoms, 100 k-points, 880-point k-mesh for the density of states, spin-polarised): 3.7 min on 16 vCPUs (AMD EPYC)."]}}